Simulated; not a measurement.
{"formula": "BaBrF", "space_group": "P4/nmm", "property": "orbital make-up of the electronic states", "method": {"name": "r²SCAN+rVV10, with Löwdin's projections of the states", "program": "our DFT code", "known_error": "In our tests on 61 crystals, our DFT code and VASP agreed within 0.05 eV on a centre and 1 point on a share nine times in ten, but another choice of orbitals often changes a share by 10 to 60% of itself, and typically moves a centre by 0.1 eV, or by 0.3 for an early metal's d and 0.7 for a metal's p."}, "notes": ["Our DFT code projects the states on free atoms' orbitals, made orthogonal by Löwdin's method, and our own script averages over energy, so counts and shares are approximate.", "A shell's centre is the mean energy of the middle 80% of its filled states, over all its element's atoms, and its marks are the means around their 10% and 90% points. Its count includes its share of the bonds, so a formally empty shell has one too.", "What a shell has below the lowest energy that is counted, as in the 2s bands of N, O and F, is left out, so its count can be short.", "Energies are from the valence-band top, and states are counted down to −12 eV, or −17 for Ba 5p. A shell may have gaps between its marks, so its centre is a mean and needn't be a level. Weight in a distant band can pull a mark far out, and the centre too.", "The shares of the highest filled and the lowest empty state are means over any states that are degenerate with them. Those within 0.3 eV can differ, since a flatter band nearby can outweigh that state.", "The rest of the states lies in shells that aren't named, such as most elements' outer s, or in no orbital, as between the atoms. Most metals' empty p shells aren't projected on, so their neighbours' counts and shares take in part of that weight.", "The empty d shell of Ba is projected on for the shares, and not for the counts.", "The d shell of Ba is wide enough to take in part of the neighbours' states, so its weight in the filled states can be too high.", "These states are calculated without spin–orbit coupling, which would split Ba 5p and Br 4p.", "The remaining notes are on the crystal's structure and ground state.", "The gap of a halide in r²SCAN+rVV10 is typically 25 to 35% too narrow, by our tests."], "values": {"filled_shells": {"Ba 5p": {"electrons_per_atom": 6.0, "centre_eV": -10.29, "lower_mark_eV": -10.5, "upper_mark_eV": -9.6}, "Br 4p": {"electrons_per_atom": 5.8, "centre_eV": -0.73, "lower_mark_eV": -1.6, "upper_mark_eV": -0.2}, "F 2p": {"electrons_per_atom": 5.8, "centre_eV": -2.74, "lower_mark_eV": -3.1, "upper_mark_eV": -2.2}}, "shares_within_0.3_eV_of_the_valence_band_top_percent": {"Br 4p": 91, "Ba 5d": 4, "F 2p": 4, "the rest": 2}, "shares_within_0.3_eV_of_the_conduction_band_bottom_percent": {"Ba 5d": 79, "Br 4p": 1, "the rest": 20}, "shares_of_the_highest_filled_state_percent": {"Br 4p": 94, "F 2p": 3, "Ba 5d": 1, "the rest": 2}, "shares_of_the_lowest_empty_state_percent": {"Ba 5d": 79, "the rest": 21}}, "structure": {"origin_choice": 2, "cell": {"a": 4.497, "c": 7.394}, "sites": [["Ba", "2c", 0.25, 0.25, 0.1913], ["Br", "2c", 0.25, 0.25, 0.6506], ["F", "2a", 0.75, 0.25, 0]], "relaxed_in": "r²SCAN+rVV10", "starting_structure": "a measured one from the Crystallography Open Database"}, "ground_state": {"method": "r²SCAN+rVV10", "program": "our DFT code", "energy_above_hull_meV_per_atom": 0, "magnetic_order": "none"}, "notes_on_the_results": {"notes": ["The highest energy at which Ba 5p holds most of the states is −10.02 eV, and the next band begins 6.80 eV above that."]}, "run_times": {"this_property": ["Our DFT code, r²SCAN+rVV10 single point with density of states, 2 runs (6 atoms, 144 k-points, 1,352-point k-mesh for the density of states): 5 to 6 s each on 16 vCPUs (AMD EPYC).", "Of these, the runs added for the analysis of the shells (methods run: r²SCAN+rVV10) used 96 vCPU-seconds.", "Of these, the runs added for the analysis of the band edges (methods run: r²SCAN+rVV10) used 80 vCPU-seconds.", "A calculation may also rest on runs that weren't added for it."]}}